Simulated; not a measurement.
{"formula": "K2OsCl4F2", "space_group": "I4/mmm", "property": "altermagnetism and spin splitting", "method": {"name": "r²SCAN+rVV10", "program": "dft", "known_error": "Its classing of a given order agreed with a second analysis for all 137 antiferromagnets in our tests, so it is as sure as the calculated order and structure."}, "notes": ["In the calculated order, spins are opposed in all of the Os–Os pairs at 6.47 Å and in none at 6.91 Å. The real crystal's pattern can be another.", "The values leave out spin–orbit coupling.", "The remaining notes are on the crystal's structure and ground state.", "Without a U, the gap in r²SCAN+rVV10 of a compound with moments on an open d shell can be several times too narrow.", "With spin–orbit coupling a gap in r²SCAN+rVV10 is usually too narrow, so it needn't be nearer the real one than the gap without.", "The magnetic orders were compared without spin–orbit coupling, which is strong on Os, and can change which is lowest.", "r²SCAN+rVV10 can choose the wrong magnetic order, or give one to a crystal that really has none."], "caution": "The crystal's structure or ground state is in some doubt; see the notes after the results.", "structure": {"cell": {"a": 6.906, "c": 8.479}, "sites": [["K", "4d", 0, 0.5, 0.25], ["Os", "2a", 0, 0, 0], ["Cl", "8h", 0.241, 0.241, 0], ["F", "4e", 0, 0, 0.2244]], "relaxed_in": "r²SCAN+rVV10", "starting_structure": "a calculated one, made by putting other elements into a structure from the Materials Project or the Crystallography Open Database and relaxing it with the learned potential PET-OMat"}, "values": {"is_altermagnet": false, "largest_spin_moment_within_a_sphere_μB": 0.94}, "ground_state": {"method": "r²SCAN+rVV10", "program": "dft", "energy_above_hull_meV_per_atom": 1, "magnetic_order": "antiferromagnetic"}, "notes_on_the_results": {"notes": ["It isn't an altermagnet, since a translation takes one spin's atoms to the other's, which makes the two spins' bands the same at every k-point. None of the orders that were searched is one.", "The remaining notes are on the crystal's structure and ground state.", "By the formula's charges, its Os has four 5d electrons, and in an octahedron spin–orbit coupling usually leaves such an ion with no moment (J = 0). So the real crystal may well have no moments on Os, and no order of them. In our tests K₂OsBr₆ and Ba₂YIrO₆ kept their moments even with the coupling, though both are really non-magnetic (Warzanowski et al., doi:10.1103/PhysRevB.108.125120, 2023; and Hammerath et al., arXiv:1707.06027, 2017)."]}}